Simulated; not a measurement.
{"formula": "Fe7P4", "space_group": "P-6m2", "property": "magnetic ground state among collinear orders", "method": {"name": "r²SCAN", "program": "dft", "known_error": "On metals of V to Ni other than oxides and halides in our tests, it told rightly whether a magnet has a net moment or is an antiferromagnet in 82 of 96, made strong magnets' net moments 14% too large on average, and gave moments to 13 of 22 that have no magnetic order. Its competing phases and elements may have used any of our builds. Put on one zero, their energies agreed within 0.13 meV per atom in nine of ten, but about one magnetic run in fifty ended in another state."}, "notes": ["The moments are spins alone, and a site's is that within a sphere whose radius is about 0.4 of its atom's shortest bond.", "A label such as Fe1 counts that element's sites, in the structure's order.", "r²SCAN puts the magnetic metals Cr, Fe and Co too low in energy beside many of their compounds, so one that has been made can seem unstable, most of all where that element is among its competing phases.", "Plain r²SCAN's moments in the antiferromagnetic metals that we tested were about right where the measured ones are large, but 1 to 2 μB too high where those are about 2 μB or less. Plain r²SCAN also gives moments, small or large, to many metals that have no magnetic order."], "caution": "Some of these results are doubtful; see the notes after them.", "structure": {"cell": {"a": 6.58, "c": 3.395}, "sites": [["Fe", "1a", 0, 0, 0], ["Fe", "3j", 0.5408, 0.4592, 0], ["Fe", "3k", 0.1997, 0.8003, 0.5], ["P", "1c", "1/3", "2/3", 0], ["P", "3k", 0.8246, 0.1754, 0.5]], "relaxed_in": "r²SCAN", "starting_structure": "a calculated one from the Alexandria database"}, "values": {"magnetic_order": "antiferromagnetic", "kind_of_order_is_decided_in_this_method": true, "net_moment_μB_per_formula_unit": 0.0, "site_moments_μB": {"Fe1": [3.19, -3.19], "Fe2": [2.24, -2.24], "Fe3": [1.12, -1.12]}, "list_of_orders": [{"order": "the ground state's order (spins opposed in none of the Fe2–Fe2 pairs at 2.48 Å, half of the Fe2–Fe3 pairs at 2.68 Å and none of the Fe1–Fe2 pairs at 3.32 Å)", "energy_meV_per_magnetic_atom": -34}, {"order": "spins opposed in none of the Fe2–Fe2 pairs at 2.48 Å, all of the Fe2–Fe3 pairs at 2.68 Å and all of the Fe1–Fe2 pairs at 3.32 Å", "energy_meV_per_magnetic_atom": -4.2}, {"order": "parallel spins", "energy_meV_per_magnetic_atom": 0}]}, "ground_state": {"method": "r²SCAN", "program": "dft", "energy_above_hull_meV_per_atom": 98}, "notes_on_the_results": {"notes": ["By their coarse meshes of k-points, the list's energies can be several meV off.", "Spins are parallel out to 2.64 Å, and opposed in half of the Fe2–Fe3 pairs at 2.68 Å and in half of the Fe1–Fe3 pairs at 2.84 Å. The spins form (001) layers 1.7 Å apart, two up and two down.", "This is the lowest state found from 29 collinear starts. The list's distances and energies, per Fe, are from rougher runs with fewer k-points, on one structure close to the final one. With the two compared states relaxed and with the full k-points, this state lies 10.1 meV per Fe below parallel spins. The list leaves out further states, from +16.6 up.", "In its magnetic order, a distortion shifts atoms by up to 0.08 Å, which is averaged out in the structure that is given."]}}